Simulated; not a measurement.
{"material": "amorphous Ge₃₂S₄₈Te₂₀", "nominal_atomic_percent": {"Ge": 32.0, "S": 48.0, "Te": 20.0}, "how_its_cells_were_made": "A learned potential (a NEP) cooled 6 melts of about 100 atoms (starting temperature 1200 K) at 0.7 K/ps, under 0.3 GPa, and another, PET-MAD, annealed them. VASP, in r²SCAN+rVV10 without spin, then relaxed each glass's atoms and volume at 0 K. The melts were cooled under a load, which was chosen to bring six trial glasses near their measured densities. So fast a quench leaves more disorder than a real glass has, and the composition may really crystallise or unmix.", "cell": "Number 4 of 6. One cell's values scatter about the glass's.", "atoms_in_the_cell": {"Ge": 32, "S": 48, "Te": 20}, "structure": {"method": "A learned potential's quench, last relaxed in r²SCAN+rVV10 by our DFT code.", "cubic_cell_side_angstrom": 14.162, "positions_angstrom": {"Ge": [[4.77, 8.04, 5.09], [0.09, 3.03, 6.25], [13.54, 13.22, 0.85], [8.51, 3.05, 3.67], [9.46, 6.47, 1.36], [2.58, 1.35, 0.78], [8.4, 3.82, 6.98], [4.69, 10.87, 9.77], [3.04, 12.74, 7.62], [3.3, 11.06, 4.61], [13.05, 6.06, 7.28], [2.71, 12.12, 1.4], [0.98, 1.04, 8.91], [0.66, 6.96, 0.45], [8.92, 13.27, 13.68], [9.23, 10.45, 2.79], [8.82, 2.98, 13.93], [11.41, 6.72, 13.99], [14.08, 5.61, 3.89], [12.23, 12.03, 3.6], [5.04, 2.51, 2.91], [7.87, 7.25, 12.4], [1.44, 4.61, 9.02], [8.42, 1.15, 9.02], [5.62, 10.52, 2.17], [8.22, 4.16, 10.57], [10.21, 13.09, 9.93], [5.99, 1.01, 13.87], [5.3, 4.43, 5.3], [11.4, 7.93, 4.63], [6.07, 7.71, 8.45], [1.36, 11.92, 10.41]], "S": [[1.48, 11.3, 8.29], [10.34, 12.34, 11.98], [11.94, 6.07, 3.46], [6.82, 5.84, 10.98], [3.37, 3.28, 1.65], [4.2, 8.79, 9.43], [2.11, 10.54, 2.82], [8.25, 1.61, 6.83], [2.84, 14.09, 2.47], [6.93, 2.4, 10.12], [3.86, 0.86, 13.17], [3.77, 6.02, 5.38], [5.12, 12.0, 7.87], [13.9, 13.38, 3.12], [6.38, 4.75, 7.19], [4.44, 2.38, 5.08], [6.29, 8.88, 12.48], [7.51, 6.46, 0.3], [10.52, 1.16, 9.75], [9.54, 4.16, 1.75], [9.89, 1.18, 0.3], [3.13, 0.61, 8.55], [12.43, 3.94, 7.13], [0.04, 6.37, 9.17], [3.46, 5.3, 9.67], [0.64, 2.87, 10.16], [1.18, 12.11, 14.0], [2.0, 3.87, 7.01], [9.53, 4.56, 8.78], [6.62, 3.19, 13.73], [0.17, 13.83, 10.47], [9.41, 4.58, 5.18], [1.45, 6.5, 2.53], [6.36, 4.42, 3.26], [3.02, 9.25, 5.85], [0.37, 6.76, 5.75], [7.04, 13.95, 12.41], [2.47, 12.93, 5.48], [7.62, 10.93, 1.33], [8.07, 13.11, 9.1], [14.03, 0.91, 6.92], [9.79, 3.98, 12.17], [4.6, 11.49, 0.43], [6.55, 8.58, 6.22], [12.94, 8.21, 0.52], [3.45, 12.03, 11.24], [5.4, 11.58, 4.11], [0.17, 3.36, 4.03]], "Te": [[0.11, 1.5, 0.05], [13.89, 10.43, 11.74], [8.91, 11.19, 5.31], [8.26, 9.34, 9.14], [6.46, 0.49, 2.21], [0.52, 4.86, 13.12], [2.45, 8.32, 13.31], [7.09, 10.76, 11.12], [10.32, 7.88, 11.85], [8.91, 7.85, 3.61], [11.71, 11.86, 8.18], [12.36, 4.32, 0.31], [12.6, 9.61, 9.45], [4.23, 6.29, 13.59], [11.23, 11.52, 1.27], [13.17, 9.84, 4.66], [5.23, 8.0, 2.54], [3.6, 4.25, 11.84], [10.51, 13.4, 4.97], [10.89, 7.46, 7.16]]}}, "density": {"method": "The volume that VASP's r²SCAN+rVV10 gave after the learned potential's quench.", "known_error": "It was about 4% under the measured density in 32 chalcogenide glasses and films.", "g_per_cm3": 3.75}, "thermal_conductivity": {"method": "Calculated by the harmonic theory of Allen and Feldman, in r²SCAN+rVV10 without spin, by our plane-wave PAW DFT code. That relaxed the cell's atoms again at its volume, to 0.003 eV/Å, and found its force constants by perturbation theory, at 300 eV and Γ. They were interpolated to 4×4×4 wavevectors, with the long-ranged forces of the Born charges. A mode's diffusivity sums its couplings to the others by the heat flux, and we gave that sum's delta function a Gaussian's standard deviation of 0.51 meV, which is four spacings of the lower half of the modes. The modes have Bose–Einstein statistics, and the structure is frozen at every temperature. Anharmonicity, the long free paths of sound waves, any electrons' heat and a film's interfaces are left out.", "known_error": "It usually reads low, and it failed its check on changes. For about 35 chalcogenide glasses and films at room temperature, it gave a median of about 0.75 of the measured value, and 0.6 to 1.15 for eight in ten. Most bulk selenides read about 0.7, as did Ge₂Sb₂Te₅, the best-measured film, while one laboratory's films and two Te-rich glasses mostly read high. It followed the changes among bulk Ge–Ga–Se glasses, but among like tellurides it did worse than assuming none. Other temperatures are unchecked, and many such glasses soften or crystallise below 600 K.", "at_300_k_w_per_m_k": 0.175, "along_x_y_and_z_at_300_k_w_per_m_k": [0.158, 0.19, 0.178], "by_temperature_w_per_m_k": {"100 K": 0.146, "150 K": 0.161, "200 K": 0.168, "250 K": 0.173, "300 K": 0.175, "400 K": 0.178, "500 K": 0.179, "600 K": 0.18}}, "dielectric_response": {"method": "Perturbation theory in r²SCAN+rVV10 by our DFT code, on one shifted k-point, with the ions' part from the harmonic modes at Γ. One soft mode can dominate that part in a cell.", "known_error": "These weren't checked against measurements, and defect levels in a quenched cell's gap can inflate them. In 99 chalcogenide cells the electronic constant was a median 6% above that of a method in VASP, and the static one 9%. In this cell, the program warned that the k-points may be too few for this response.", "electronic_dielectric_constant": 7.37, "static_dielectric_constant": 13.9, "mean_born_charges_e": {"Ge": 2.52, "S": -1.58, "Te": -0.23}}, "run_times": ["r²SCAN+rVV10 relaxation, perturbation theory with a field and Allen–Feldman sums in our DFT code (100 atoms): 759 s on 16 vCPUs (AMD EPYC)."]}